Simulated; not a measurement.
{"formula": "Ru2TiGe", "space_group": "Fm-3m", "property": "Raman spectrum", "method": {"name": "harmonic modes at Γ, from force constants and Raman tensors by perturbation theory in r²SCAN, with Placzek's formula for a powder's areas at 532 nm and 300 K, off resonance", "program": "The DFT code, with our own scripts for the modes, their symmetries and their areas", "known_error": "In our tests on 40 insulators, half of 110 measured Raman lines were met within 1.4%, and nine in ten within 7%."}, "notes": ["The k-points can move a metal's low modes far: in our tests a denser mesh raised one by half in one metal, and made a large imaginary one real in another.", "The remaining notes are on the crystal's structure and ground state.", "In an intermetallic compound, boride, carbide or silicide of a transition metal, the gap in r²SCAN can be too wide as well as too narrow."], "caution": "Some of these results are doubtful; see the notes after them.", "values": {"lines_allowed_by_symmetry": 1, "strongest_line_cm-1": 248, "strongest_line_percent_of_area": null, "strongest_line_efficiency_1e-9_per_cm_per_sr": null, "total_efficiency_1e-9_per_cm_per_sr": null, "lines": [{"frequency_cm-1": 248, "symmetry": "T2g", "area_percent_of_strongest": null, "kinetic_energy_and_motion": "Ru 100%"}], "optical_modes_by_where_symmetry_allows_them": {"Raman": "T2g", "infrared": "2T1u"}, "mean_electronic_permittivity": null}, "structure": {"cell": {"a": 6.039}, "sites": [["Ru", "8c", 0.25, 0.25, 0.25], ["Ti", "4a", 0, 0, 0], ["Ge", "4b", 0.5, 0.5, 0.5]], "relaxed_in": "r²SCAN", "starting_structure": "a calculated one from the Materials Cloud three-dimensional crystals database, as copied in the data set Massive Atomic Diversity"}, "ground_state": {"method": "r²SCAN", "program": "dft", "energy_above_hull_meV_per_atom": 0, "magnetic_order": "none"}, "notes_on_the_results": {"notes": ["In r²SCAN the crystal has almost no gap, so any laser would be in resonance.", "In r²SCAN the least direct gap is only 0.40 eV, under our limit of 0.7 eV, below which a response of third order depends strongly on the gap, and may not be converged. So the lines' areas, the permittivity and any longitudinal frequency are unsettled, and nothing that rests on them counts as a value.", "By the unsettled areas, the line of largest area, at 248 cm⁻¹ and of symmetry T2g, has an efficiency of 31495 × 10⁻⁹ per cm and steradian.", "With a least direct gap of only 0.40 eV in r²SCAN, the Raman strengths are rough, and in our test a gap of 1.2 eV gave ZnO the wrong strongest line. They grow fast as a gap narrows, so any error in the gap shows in them, and a laser of 2.33 eV that is near the real gap, or above it, gives other strengths, by resonance.", "A separate calculation of its harmonic spectrum, by frozen waves, found no imaginary mode at its own wavevectors."]}, "run_times": {"this_property": ["r²SCAN DFPT Γ-point phonons with their ground state (4 atoms, 15×15×15 k-mesh): 1.7 min on 16 vCPUs (AMD EPYC).", "r²SCAN DFPT Raman tensors and χ⁽²⁾ with their ground state (4 atoms, 6×6×6 k-mesh, 10×10×10 k-mesh for the density and further k-points of its own for the field's response): 62 s on 16 vCPUs (AMD EPYC).", "Together these used 43 vCPU-minutes."]}}